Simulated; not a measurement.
{"formula": "B0.875Al0.125N", "space_group": "P6_3/mmc", "property": "random alloy", "of": {"alloy": "B1-xAlxN", "x": 0.125}, "method": {"name": "r²SCAN+rVV10 on a special quasirandom cell of 112 atoms, at 0 K and without the entropy of mixing; the gap is HSE06's without spin–orbit coupling, self-consistent on one k-point, plus what a dense mesh adds in the end members, and with degenerate band edges averaged", "program": "The DFT code, and icet 4.0 for the arrangement"}, "notes": ["The distances are means over each shared site's 3 nearest atoms in the structure that is given, and leave out any bond that the cell has formed since.", "Our list of phases has no other structure of this formula, so none was compared."], "caution": "Some of these results are doubtful; see the notes after them.", "structure": {"cell": {"a": 2.551, "c": 6.606}, "sites": [[{"B": 0.875, "Al": 0.125}, "2c", "1/3", "2/3", 0.25], ["N", "2d", "1/3", "2/3", 0.75]], "relaxed_in": "r²SCAN+rVV10", "starting_structure": "one between the relaxed BN and AlN, both begun in the structure of BN, which is a measured one from the Crystallography Open Database"}, "values": {"band_gap_eV": 4.97, "band_gap_with_spin_orbit_eV": 4.97, "gap_type": null, "bowing_at_this_x_eV": null, "end_members_gaps_in_this_structure_eV": {"BN": 5.52}, "mixing_energy_meV_per_atom": 128.9, "interaction_parameter_eV_per_shared_site": 2.357, "formation_energy_eV_per_atom": -1.3, "density_g_per_cm3": 2.39, "volume_Å3_per_atom": 9.3, "volume_above_vegards_law_percent": 2.2, "mean_lengths_of_the_given_structures_bonds_Å": {"B–N": 1.46, "Al–N": 1.78}}, "ground_state": {"method": "r²SCAN+rVV10", "program": "dft", "energy_above_hull_meV_per_atom": 142}, "notes_on_the_results": {"notes": ["The cell didn't keep the structure that is given, since its atoms moved up to 1.1 Å from their sites, so its values are those of a distorted form.", "The valence top has only 29% of its weight at H and the conduction bottom has only 31% of its weight at M, unlike an end member's, so the gap counts as neither direct nor indirect. It may be narrower in a larger cell.", "The bowing has no value, since the end members' structures differ too much. Taken as they stand, the gaps would give 6.18 eV.", "That figure is of the gap from H to M, which is 5.58 eV in BN and 6.12 in AlN.", "In the form that it relaxes to, AlN has a gap of 4.77 eV.", "AlN keeps this space group, but differs much from BN in its atoms' places or its cell's shape, and the mixing energy and Vegard's law are taken from that form.", "Among measured and predicted phases the hull is of BN (P6_3/mmc) and AlN (P6_3mc), and lies 13 meV per atom below those end members.", "The structure is the supercell's average, in BN's symmetry, and the atoms lie up to 1.10 Å from its sites. A learned potential took the relaxation's first steps, and DFT finished it.", "The formation energy is relative to α-rhombohedral B, fcc Al and N₂ molecules."], "on_the_method": {"known_error": "In our tests on crystals other than halides to which it gave 4 to 6 eV, HSE06 missed 14 measured band gaps by 0.4 eV on average, nearly always too narrow, and 28 edges of absorption by as much, either way."}}, "run_times": {"this_property": ["r²SCAN+rVV10 single point, 6 runs (4 atoms): from 1 s (1,089 k-points) to 5 s (192 k-points, spin-polarised) on 4 vCPUs, summing to 20 s.", "r²SCAN+rVV10 relaxation, 6 runs (4 atoms): from 5 s (180 k-points, 2 steps) to 35 s (147 k-points, 15 steps) on 4 vCPUs, summing to 82 s.", "r²SCAN+rVV10 relaxation (112 atoms, 2×2×2 k-mesh, 8 steps): 7.3 min on 16 vCPUs (Intel Xeon).", "r²SCAN+rVV10 single point with band energies, 7 runs (4 atoms): from 2 s (324 k-points, bands at 38 k-points) to 5 s (324 k-points, bands at 140 k-points) on 4 vCPUs, summing to 18 s.", "r²SCAN+rVV10 single point with band energies (112 atoms, 1 k-point, bands at 15 k-points): 93 s on 16 vCPUs (AMD EPYC).", "The learned potential PET-MAD, first guess at the structure, which DFT may not use (4 atoms): 17 s on 4 vCPUs (AMD EPYC).", "The learned potential PET-MAD, relaxations of the shaken end members, with the choice of their supercell (112 atoms): 71 s on 4 vCPUs (AMD EPYC).", "HSE06 single point with band energies, 4 runs (4 atoms, bands at 5 k-points): from 5 s (180 k-points) to 7 s (28 k-points) on 16 vCPUs (AMD EPYC), summing to 26 s.", "icet and the learned potential PET-MAD, search for a special quasirandom structure, and its relaxation to start DFT from (112 atoms): 5.0 min on 4 vCPUs (AMD EPYC).", "r²SCAN+rVV10+SOC single point with band energies, 2 runs (4 atoms, 28 k-points, bands at 5 k-points): 4 to 7 s each on 4 vCPUs.", "HSE06 single point with unfolded bands (112 atoms, 1 k-point, bands at 4 k-points): 7.1 min on 16 vCPUs (AMD EPYC).", "Together these used 5.0 vCPU-hours.", "Its runs, timed or not, include those on its pure end members."]}}